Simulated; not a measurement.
{"formula": "Ba3Sb2S7", "space_group": "C2/c", "property": "point defect", "of": {"defect": "interstitial H"}, "method": {"name": "r²SCAN+rVV10 supercell at one k-point, searched from several starting structures in PBEsol, corrected for its size, and set against HSE06's band edges", "program": "VASP 6.6.1, with our DFT code for the band edges and the permittivity, and pydefect 0.10.1 for the correction"}, "notes": ["Charges from +1 to −1 were calculated, in a supercell of 48 atoms whose images lie 11.0 Å apart. There, at one mean-value k-point, away from Γ, VASP relaxed eleven defect structures with PBEsol, and then, with r²SCAN+rVV10, the best at each charge that the defect held. A relaxation stops, often at its first step in the second functional, once it is predicted to gain under 4 meV more in the first or 8 meV in the second, and that gain is counted. One that runs out of steps may have up to 50 meV left. The size correction (after Kumagai and Oba) uses a static permittivity of 10.5 to 12.3 by axis.", "Only its likeliest places were calculated, so a lower one may have been missed. Only the nearest neighbours are listed, so longer bonds may be left out. HSE06 often makes so wide a gap too narrow, by a few tenths of an eV or, in the widest, by over 2 eV, so levels may lie further from one edge or both than is given, and one just inside the true gap may be missed. The edges' error also passes into the formation energies of charged states, and of those with a shallow or localised carrier.", "The remaining notes are on the crystal's structure and ground state.", "The gap in r²SCAN+rVV10 is typically 20 to 30% too narrow, by our tests."], "structure": {"cell": {"a": 18.337, "b": 12.249, "c": 13.159, "beta": 110.14}, "sites": [["Ba", "8f", 0.0982, 0.0038, 0.1727], ["Ba", "8f", 0.1061, 0.4988, 0.1766], ["Ba", "8f", 0.131, 0.2551, 0.4428], ["Sb", "8f", 0.0836, 0.2769, 0.9079], ["Sb", "8f", 0.2304, 0.0283, 0.9897], ["S", "8f", 0.0523, 0.251, 0.6278], ["S", "8f", 0.0542, 0.2539, 0.1804], ["S", "8f", 0.0791, 0.4796, 0.9122], ["S", "8f", 0.0856, 0.0083, 0.9153], ["S", "8f", 0.1418, 0.2517, 0.1137], ["S", "8f", 0.2458, 0.1013, 0.6349], ["S", "8f", 0.2476, 0.1033, 0.362]], "relaxed_in": "r²SCAN+rVV10", "starting_structure": "a calculated one from the Materials Project"}, "values": {"host_band_gap_eV": 2.78, "stable_charges": [1, -1], "transition_levels": [{"charges": "+1/-1", "above_valence_band_eV": 1.23, "below_conduction_band_eV": 1.55}], "formation_energy_with_fermi_level_at_valence_band_top_eV": {"+1": 0.06, "-1": 2.53}, "formation_energy_with_fermi_level_in_mid_gap_eV": 1.14, "growth_for_these_energies": {"favours_the_defect": "most", "chemical_potentials_from_elements_at_0_K_eV": {"H": -0.71}, "in_equilibrium_with": ["H₂ gas at 1000 K and 1 bar"]}}, "ground_state": {"method": "r²SCAN+rVV10", "program": "our DFT code", "energy_above_hull_meV_per_atom": 0, "magnetic_order": "none"}, "notes_on_the_results": {"notes": ["Aligned by the mean electrostatic potential, HSE06's valence-band top lies 0.33 eV below r²SCAN+rVV10's, and its conduction-band bottom 0.30 eV above r²SCAN+rVV10's, whose gap is 2.16 eV with the supercell's settings. These values leave out spin–orbit coupling, which hardly changes the ground state's gap. Unless it is said below, a deep level stays put while those edges move, so its depth changes by that edge's shift.", "The level (+1/−1) takes more than one electron at once (negative U), and there the charge 0 lies 0.37 eV higher with its hole self-trapped (and its self-interaction taken out).", "At a charge of +1, it has 1 S at 1.38 Å. At a charge of −1, it has 1 S at 1.37 Å.", "The following capture's numbers are only for information, and aren't settled, since one of its two states is never stable. At a charge of 0 the defect can capture an electron from the conduction-band bottom, which frees 1.92 eV. The atoms then move, by 3.6 amu^½ Å in mass-weighted distance, and give 0.62 eV to phonons, so the emission peaks at 1.30 eV. Of that relaxation, 0.20 eV is the correction for the cell's size, mostly for the ions' polarisation beyond it. The motion and its forces are only those within the cell. By the forces that set off that motion, the phonons' mean energy is 25 meV, and so the Huang–Rhys factor is 25. That makes the band 0.29 eV wide at half its height in the cold, and 0.44 eV at 300 K. The two states' parabolas cross 0.69 eV up, which is the classical barrier to capture without light. Any error in HSE06's gap passes into these energies. This capture is at the level (0/−1), 0.86 eV above the valence-band top and 1.92 eV below the conduction-band bottom. That isn't among the levels above, since the state at a charge of 0 misses being stable by 0.37 eV where it comes nearest. In that state the hole traps itself. 29% of its orbital is on one S, with 51% in all on three more S, up to 5.0 Å away. The first S's bond to S, of 2.15 Å, shortens by 0.07 Å, and its 4 bonds to Ba, of 3.03 to 3.17 Å, change by between −0.02 and +0.22 Å. The S moves 0.21 Å relative to those neighbours.", "In r²SCAN+rVV10 the lowest state at a charge of −1 came from the proton's own structure, and lies 0.96 eV below the best from the other starting structures. From +1 to that state the H stays bonded to S, and one S–S bond lengthens from 2.07 to 3.04 Å.", "H is bonded at −1 as it is at +1, so it isn't a hydride there, and the two electrons are on the host.", "With the Fermi level at the valence-band top, the formation energy is 1.67 eV at a charge of 0. By these runs that charge is never stable.", "H₂ is taken as no richer than at 1000 K and 1 bar, and all else is at 0 K. Steam and hydrogen's other gaseous compounds are counted only as solids at 0 K, so in a crystal that hydrogen reduces easily the true formation energy is higher. With the Fermi level less than 0.26 eV below the conduction-band bottom its energy is below zero, so it would form until it had pushed the Fermi level back."], "on_the_method": {"known_error": "This sort of defect wasn't checked systematically, but donors' levels deeper than 0.1 eV were 0.4 eV from measured ones on average, and anion vacancies' 0.6 eV; formation energies were 0.5 eV off for Schottky and Frenkel pairs, nearly all in halides, and a like calculation of neutral oxygen vacancies was 0.8 eV off."}}, "run_times": {"this_property": ["Our DFT code, r²SCAN single point, 2 runs (48 atoms): 11 s (9 k-points) and 28 s (30 k-points) on 16 vCPUs (AMD EPYC).", "Our DFT code, r²SCAN single point with band energies, 3 runs (48 atoms, 9 k-points): from 45 s (bands at 37 k-points) to 59 s (bands at 34 k-points) on 16 vCPUs (AMD EPYC), summing to 2.5 min.", "Our DFT code, HSE06 single point with band energies (48 atoms, 4 k-points, bands at 3 k-points): 7.3 min on 32 vCPUs (AMD EPYC).", "Our DFT code, r²SCAN single point with band energies (48 atoms, 18 k-points, bands at 4 k-points): 16 s on 16 vCPUs (AMD EPYC).", "Our DFT code, r²SCAN DFPT Γ-point phonons, permittivity and Born charges with their ground state (48 atoms, 16 k-points, further k-points of its own for the field's response): 5.2 min on 16 vCPUs (AMD EPYC).", "pydefect, finite-size charge corrections, 39 runs: 2 to 4 s each on 4 vCPUs (AMD EPYC), summing to 98 s.", "Its runs, timed or not, include those on the perfect crystal, and any on an element, but not those behind its hull of competing phases."]}}